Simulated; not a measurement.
{"formula": "LiCo5Al6", "space_group": "Cmmm", "property": "Bader charges", "method": {"name": "r²SCAN, with Bader's analysis of the density", "program": "our DFT code", "known_error": "In our tests on over 100 crystals, our DFT code's and VASP's mean charges of an element differed by 0.01 e in the median, and by about 0.3 e at most, in perchlorates, where our DFT code's match a calculation with all the electrons."}, "notes": ["Sites are numbered by element in the order of the structure's list, and are given only where an element's atoms differ by 0.05 e or more.", "A Bader charge is not an oxidation state: in a salt it's usually smaller, and in an alloy it also counts how the atoms share the space.", "Our own script averages the atoms' charges, and gives any maximum of the density on a bond between two like atoms of a non-metal or metalloid to those atoms.", "Electrons between the atoms, as in an electride, count as an atom's unless the density has a maximum there.", "The remaining notes are on the crystal's structure and ground state.", "r²SCAN puts the magnetic metals Cr, Fe and Co too low in energy beside many of their compounds, so one that has been made can seem unstable, most of all where that element is among its competing phases.", "r²SCAN can give a metal moments that are too large, or that the real one lacks, and can choose the wrong order."], "caution": "The crystal's structure or ground state is in some doubt; see the notes after the results.", "structure": {"cell": {"a": 4.074, "b": 12.243, "c": 5.608}, "sites": [["Li", "2a", 0, 0, 0], ["Co", "2d", 0, 0, 0.5], ["Co", "4i", 0, 0.3336, 0], ["Co", "4j", 0, 0.3351, 0.5], ["Al", "4l", 0, 0.5, 0.2544], ["Al", "8n", 0, 0.1699, 0.2535]], "relaxed_in": "r²SCAN", "starting_structure": "a calculated one from the Alexandria database"}, "values": {"mean_charges_e": {"Li": 0.81, "Co": -2.28, "Al": 1.77}, "charges_of_unlike_sites_e": {"Co1": -2.42, "Co2": -2.43, "Co3": -2.07, "Al1": 1.68, "Al2": 1.81}, "mean_basin_volumes_Å3": {"Li": 2.8, "Co": 19.7, "Al": 6.4}}, "ground_state": {"method": "r²SCAN", "program": "our DFT code", "energy_above_hull_meV_per_atom": 35, "magnetic_order": "ferrimagnetic", "kind_of_order_is_decided_in_this_method": false}, "notes_on_the_results": {"notes": ["The remaining notes are on the crystal's structure and ground state.", "The magnetic order is undecided, since the lowest states are too close to rank with confidence."]}, "run_times": {"this_property": ["Our DFT code, r²SCAN single point with Bader charges (12 atoms, 576 k-points, spin-polarised): 62 s on 16 vCPUs (Intel Xeon)."]}}